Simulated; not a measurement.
{"formula": "CdSnAs2", "space_group": "I-42d", "property": "relaxed structure and ground state", "method": {"name": "r²SCAN+D3", "program": "dft", "in_general": "The crystal is relaxed with density functional theory in a plane-wave PAW code, using r²SCAN+D3, with spin. That is r²SCAN, a meta-GGA functional, with the D3(BJ) correction for dispersion forces. DFT starts from a learned potential's guess (PET-MAD or PET-OMat) where that lies near the starting structure, and from the starting structure too where the guess goes far. A few collinear magnetic orders are tried wherever a moment survives, and the relaxation keeps the starting symmetry unless such an order lowers it. All this is at 0 K, for perfectly ordered crystals, without zero-point energy, spin–orbit coupling or a Hubbard U. D3 adds an attraction between pairs of atoms, whose strength goes by their elements and their numbers of neighbours. It is used with Becke–Johnson damping and without its three-body term. D4 has one, but its pair terms differ too, since they depend on charges and have other fitted numbers. In the binding between layers, chains or molecules, that difference outweighed the triples in about half of 38 crystals that we compared. For some elements the pairs' strength can change abruptly with the number of neighbours, which put steps of up to 75 meV per atom in the energies of their measured crystals as we scaled the cells. Such steps turned up with Cr, Mn, Fe, Co, Ni, Ge, Mo, Tc, Ru, Pd, In, Sn, W, Re, Tl and Pb, though seldom with some of them.", "caveats": ["Grey tin, the reference for Sn, really lies about 0.02 eV per atom below white tin, the metal (Mehl et al., arXiv:2010.07168), and r²SCAN makes that 0.13. So a metal's formation energy can be about 0.1 eV too high for each Sn atom, as our fit to measured intermetallics also finds, with a wide scatter. That changes its energy above competing phases only as far as elemental Sn is one of those competing phases."]}, "notes": ["Grey tin, the reference for Sn, really lies about 0.02 eV per atom below white tin, the metal (Mehl et al., arXiv:2010.07168), and r²SCAN makes that 0.13. So a metal's formation energy can be about 0.1 eV too high for each Sn atom, as our fit to measured intermetallics also finds, with a wide scatter. That changes its energy above competing phases only as far as elemental Sn is one of those competing phases.", "The dispersion term of r²SCAN+D3 can change abruptly with an atom's number of neighbours. As we scaled measured crystals' cells, this put steps of up to 6 meV per atom in the energies of some with Sn. We didn't check this crystal or its elements' references for such a step. One could make its cell and energy wrong."], "structure": {"cell": {"a": 6.112, "c": 11.959}, "sites": [["Cd", "4a", 0, 0, 0], ["Sn", "4b", 0, 0, 0.5], ["As", "8d", 0.254, 0.25, 0.125]], "relaxed_in": "r²SCAN+D3", "starting_structure": "a calculated one from the Materials Project", "before_relaxation": {"space_group": "I-42d", "cell": {"a": 6.146, "c": 12.042}, "sites": [["Cd", "4a", 0, 0, 0], ["Sn", "4b", 0, 0, 0.5], ["As", "8d", 0.2546, 0.25, 0.125]]}}, "values": {"volume_Å3_per_atom": 27.92, "density_g_per_cm3": 5.67, "formation_energy_eV_per_atom": -0.186, "band_gap_eV": 0.0, "magnetic_order": "none"}, "notes_on_the_results": {"notes": ["Relaxed CdSnAs₂: space group I-42d, 8 atoms in the primitive cell, 27.92 Å³ per atom, 5.67 g/cm³", "Neighbours: Cd has 4 As at 2.64 Å [CdAs₄ tetrahedron]. Sn has 4 As at 2.61 Å [SnAs₄ tetrahedron]. As has 2 Sn at 2.61 Å and 2 Cd at 2.64 Å.", "Formation energy: −0.186 eV per atom, from hcp Cd (space group P6_3/mmc), grey Sn (space group Fd-3m) and grey As (space group R-3m).", "Magnetism: no moments survive from a start with parallel spins.", "Band gap (r²SCAN+D3): none, or under 0.05 eV, as the valence and conduction bands touch or nearly do. They are at most 0.01 eV apart, and the search goes no further. The density of states at the Fermi level, averaged over about 0.1 eV, is under 0.02 per eV per atom."]}, "run_times": {"this_calculation": ["r²SCAN+D3 single point, 4 runs (8 atoms): from 9 s (147 k-points, light settings) to 35 s (36 k-points, spin-polarised) on 4 vCPUs, summing to 84 s.", "r²SCAN+D3 relaxation (8 atoms, 200 k-points, 4 steps): 46 s on 4 vCPUs (AMD EPYC).", "r²SCAN+D3 single point with band energies, 2 runs (8 atoms, 200 k-points): 16 s (bands at 112 k-points) and 18 s (bands at 301 k-points) on 16 vCPUs.", "r²SCAN+D3 single point with band energies (8 atoms, 200 k-points, bands at 3 k-points): 12 s on 4 vCPUs (AMD EPYC).", "s-dftd3, D3 dispersion energies at several volumes (8 atoms): 1 s on 4 vCPUs (AMD EPYC).", "Together these used 19 vCPU-minutes."]}}